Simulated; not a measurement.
{"series": "About 7.5 foreign atoms per nm² between two crystals of Al3Zr(114)", "what_changes": "their element", "about": "These values are gathered from the members' own records, and the series may have further members that aren't given here. A pair of members is compared in the methods that have both. The methods disagree on it if two put it in opposite orders, each by more than any stated margin, and it's otherwise too close to tell if one is within that margin. Signs are counted likewise. A percentage is null where the mean size is within the margin. Agreement between methods doesn't show that they're right.", "quantities": [{"quantity": "the specific resistance at 300 K, in fΩ m²", "methods_and_checks": ["Landauer transmission at zero bias between perfect leads, by plane-wave DFT, with every method on one structure. The value is 1/G − (1/G₁ + 1/G₂)/2, where G₁ and G₂ are the ballistic conductances of the two leads alone. A join with foreign atoms is in the lowest form that was found with the conductors' faces free to rearrange, and not as a process would leave it. Leads of one conductor are aligned or twinned, so their clean join has no ordinary grain boundary and little or no resistance, whereas two conductors' has its own. Its values can differ twofold between nearly tied forms, or between repeats. This method missed its lab check. On sharp joins of 27 pairs of elemental metals, the main method differed from the resistances measured in cold, mostly sputtered multilayers by a factor of 1.8 on average, with 16 too high, and several off by over threefold. A magnet counted by a quarter of the sum of its two spins' resistances. Without the 4 pairs that mix most in those samples the mean factor was 1.6. Where two pairs' measurements differ by over 75%, it ordered them rightly 83% of the time. Through a layer of h-BN it was many orders of magnitude under the one measurement, whose transferred sheet may not have been in clean contact. We found no usable measurement for a conducting liner, a residue or a compound's join."], "members": [{"member": "Cl", "note": "It has 7.7 per nm². From the bottom up, the repeat's layers of atoms around the Cl are 12 Al + 4 Zr / 9 Cl + 3 Al + 1 Zr (over 1.6 Å) / 12 Al + 4 Zr, with 2.8 and 2.7 Å between their mean heights. The plane there that the fewest bonds between the leads' atoms cross has 13% as many as in the lower crystal, counting a bond as fading from 2.92 to 3.26 Å. Other forms, in r²SCAN: 8.9 (0.07 J/m² higher) and 7.83 (0.07 J/m² higher).", "r²SCAN": 7.8, "PBEsol": 7.22, "LAK": 8.3}, {"member": "F", "note": "It has 7.7 per nm². From the bottom up, the repeat's layers of atoms around the F are 12 Al + 4 Zr / 12 Al + 4 Zr / 1 F / 11 Al + 4 F + 3 Zr (over 1.3 Å) / 10 Al + 4 F + 4 Zr (over 1.6 Å) / 12 Al + 4 Zr / 12 Al + 4 Zr, with 2.4, 1.3, 1.2, 2.3, 2.5 and 2.4 Å between their mean heights. The plane there that the fewest bonds between the leads' atoms cross has 69% as many as in the lower crystal, counting a bond as fading from 2.92 to 3.26 Å. Other forms, in r²SCAN: 3.34 (0.01 J/m² higher) and 2.99 (0.02 J/m² higher).", "r²SCAN": 2.89, "PBEsol": 2.84, "LAK": 2.9}, {"member": "O", "note": "It has 7.7 per nm². From the bottom up, the repeat's layers of atoms around the O are 12 Al + 4 Zr / 12 Al + 4 Zr / 4 O / 1 O / 12 Al + 4 O + 4 Zr (over 0.9 Å) / 12 Al + 4 Zr / 12 Al + 4 Zr, with 2.4, 0.9, 1.0, 0.8, 2.3 and 2.4 Å between their mean heights. The plane there that the fewest bonds between the leads' atoms cross has 58% as many as in the lower crystal, counting a bond as fading from 2.92 to 3.26 Å. Other forms, in r²SCAN: 2.1 (0.01 J/m² higher) and 2.75 (0.02 J/m² higher).", "r²SCAN": 2.57, "PBEsol": 2.55, "LAK": 2.57}], "agreement": {"margin": 0.02, "all methods": {"on_each_member's_sign": {"agree": 3, "disagree": 0}, "on_each_pair's_order": {"agree": 3, "disagree": 0}}, "PBEsol against r²SCAN": {"on_each_member's_sign": {"agree": 3, "disagree": 0}, "on_each_pair's_order": {"agree": 3, "disagree": 0}, "mean_difference": -0.217, "mean_absolute_difference_as_percent_of_the_mean_size": 4.9, "mean_absolute_difference_in_changes_between_members_as_percent_of_their_mean_size": 10.7}, "LAK against r²SCAN": {"on_each_member's_sign": {"agree": 3, "disagree": 0}, "on_each_pair's_order": {"agree": 3, "disagree": 0}, "mean_difference": 0.17, "mean_absolute_difference_as_percent_of_the_mean_size": 3.8, "mean_absolute_difference_in_changes_between_members_as_percent_of_their_mean_size": 9.6}}}, {"quantity": "the least work of separation that was found, with the foreign atoms free to take either face, in J/m²", "methods_and_checks": ["Plane-wave DFT, at 0 K, with the other methods as single points. A join with foreign atoms is in the lowest form that was found with the conductors' faces free to rearrange, and not as a process would leave it. Leads of one conductor are aligned or twinned, so their clean join has no ordinary grain boundary and little or no resistance, whereas two conductors' has its own. Its values can differ twofold between nearly tied forms, or between repeats. The work of separation is the least that was found for a cut at the join, with the foreign atoms free to take any place on either face, so a fast crack may need more. The leads' atoms only relax after each such move, though that can rebuild a face. None comes from or goes to the bulk on parting, so the faces keep any vacancies of the join. Works of adhesion missed our lab check, on 12 similar pairs, nearly all with Cu. Clean cells at 0 K differed from the measurements, most of which were made hot, by 99% of their size on average (10 too high)."], "members": [{"member": "Cl", "note": "It has 7.7 per nm². From the bottom up, the repeat's layers of atoms around the Cl are 12 Al + 4 Zr / 9 Cl + 3 Al + 1 Zr (over 1.6 Å) / 12 Al + 4 Zr, with 2.8 and 2.7 Å between their mean heights. The plane there that the fewest bonds between the leads' atoms cross has 13% as many as in the lower crystal, counting a bond as fading from 2.92 to 3.26 Å. On parting, 1 Al of the leads moved by over 1 Å (up to 1.3), and the work includes whatever that rebuilding gains. A small or negative work, as in RPBE, is unsure, since these methods have no long-range dispersion and only r²SCAN relaxed the gap.", "r²SCAN": 0.34, "PBEsol": 0.49, "RPBE": 0.02}, {"member": "F", "note": "It has 7.7 per nm². From the bottom up, the repeat's layers of atoms around the F are 12 Al + 4 Zr / 12 Al + 4 Zr / 1 F / 11 Al + 4 F + 3 Zr (over 1.3 Å) / 10 Al + 4 F + 4 Zr (over 1.6 Å) / 12 Al + 4 Zr / 12 Al + 4 Zr, with 2.4, 1.3, 1.2, 2.3, 2.5 and 2.4 Å between their mean heights. The plane there that the fewest bonds between the leads' atoms cross has 69% as many as in the lower crystal, counting a bond as fading from 2.92 to 3.26 Å. On parting, 1 Al of the leads moved by over 1 Å (up to 2.3), and the work includes whatever that rebuilding gains.", "r²SCAN": 1.57, "PBEsol": 1.6, "RPBE": 1.01}, {"member": "O", "note": "It has 7.7 per nm². From the bottom up, the repeat's layers of atoms around the O are 12 Al + 4 Zr / 12 Al + 4 Zr / 4 O / 1 O / 12 Al + 4 O + 4 Zr (over 0.9 Å) / 12 Al + 4 Zr / 12 Al + 4 Zr, with 2.4, 0.9, 1.0, 0.8, 2.3 and 2.4 Å between their mean heights. The plane there that the fewest bonds between the leads' atoms cross has 58% as many as in the lower crystal, counting a bond as fading from 2.92 to 3.26 Å. On parting, 1 Al of the leads moved by over 1 Å (up to 1.3), and the work includes whatever that rebuilding gains.", "r²SCAN": 1.67, "PBEsol": 1.77, "RPBE": 1.14}], "agreement": {"margin": 0.05, "all methods": {"on_each_member's_sign": {"agree": 2, "disagree": 0, "too_close_to_tell": 1}, "on_each_pair's_order": {"agree": 3, "disagree": 0}}, "PBEsol against r²SCAN": {"on_each_member's_sign": {"agree": 3, "disagree": 0}, "on_each_pair's_order": {"agree": 3, "disagree": 0}, "mean_difference": 0.0933, "mean_absolute_difference_as_percent_of_the_mean_size": 7.8, "mean_absolute_difference_in_changes_between_members_as_percent_of_their_mean_size": 9.0}, "RPBE against r²SCAN": {"on_each_member's_sign": {"agree": 2, "disagree": 0, "too_close_to_tell": 1}, "on_each_pair's_order": {"agree": 3, "disagree": 0}, "mean_difference": -0.47, "mean_absolute_difference_as_percent_of_the_mean_size": 39.4, "mean_absolute_difference_in_changes_between_members_as_percent_of_their_mean_size": 18.0}}}]}